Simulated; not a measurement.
{"formula": "YAm2O6", "space_group": "Immm", "property": "plasma frequency and Fermi velocity", "method": {"name": "r²SCAN", "program": "The DFT code and BoltzTraP2 26.3.1", "known_error": "In our tests on 28 metals, its plasma frequencies missed the measured ones by 13% in the median and were mostly too high, most of all in the magnets Fe and FeSn, at 1.7 and 2.6 times the measured."}, "notes": ["BoltzTraP2 interpolated the bands from 290 irreducible k-points. The sums over the Fermi surface are at 300 K, without spin–orbit coupling. The plasma frequency is Drude's, unscreened. All electrons are taken to have one mean free path λ, which isn't calculated. Correlations that make electrons heavier are left out.", "In reality an actinide's 5f bands are much changed by spin–orbit coupling and by correlation, which are left out, so these figures are only a rough guide wherever those bands reach the Fermi level.", "These are the figures of the magnetic order that is given, and can change much with that order.", "The remaining notes are on the crystal's structure and ground state.", "Nearly all the compounds of Am from which the hull is built are copies of like elements' compounds, so a missing competing phase is likelier than usual.", "A partly filled 5f shell has several states in r²SCAN, and a calculation can end in one that is up to 0.1 eV per atom above the lowest, with another gap and another ranking of the magnetic orders. In our tests against measurement, r²SCAN bound trivalent americium too weakly, by about 0.8 eV for each Am atom, and tetravalent by 0.4. So it can make americium divalent where it really isn't.", "r²SCAN can give a metal moments that are too large, or that the real one lacks, and can choose the wrong order."], "caution": "The crystal's structure or ground state is in some doubt; see the notes after the results.", "values": {"plasma_frequency_eV": 1.73, "rms_fermi_velocity_1e5_m_per_s": 1.83, "resistivity_times_mean_free_path_1e-16_ohm_m2": 32.2, "lowest_plasma_frequency_eV": 1.57, "highest_plasma_frequency_eV": 1.99, "resistivity_times_mean_free_path_along_best_axis_1e-16_ohm_m2": 27.1, "resistivity_times_mean_free_path_along_worst_axis_1e-16_ohm_m2": 37.4, "spin_polarisation_of_current_percent": 100}, "structure": {"cell": {"a": 3.804, "b": 5.35, "c": 11.235}, "sites": [["Y", "2a", 0, 0, 0], ["Am", "4i", 0, 0, 0.3344], ["O", "4h", 0, 0.2425, 0.5], ["O", "8l", 0, 0.2536, 0.1706]], "relaxed_in": "r²SCAN", "starting_structure": "a guess, made by putting other elements into another crystal's structure, with its cell estimated from like compounds, by learned potentials and a fit to DFT's volumes"}, "ground_state": {"method": "r²SCAN", "program": "dft", "energy_above_hull_meV_per_atom": 0, "magnetic_order": "ferromagnetic"}, "notes_on_the_results": {"notes": ["The plasma frequency is 1.99 eV along a, 1.58 along c and 1.57 along b, with a root mean square of 1.73.", "The resistivity times λ is 27.1 × 10⁻¹⁶ Ω m² along a, 33.9 along c and 37.4 along b, with a harmonic mean of 32.2.", "The mean plasma frequency is 1.73 eV for the majority spin and 0.00 eV for the minority spin, which add in squares. In these sums the two spins have 0.43 and 0.00 states per eV and atom. With one relaxation time, the current's spin polarisation is 100%, in favour of the majority spin.", "The remaining notes are on the crystal's structure and ground state.", "The ground state's moments on americium are the spins alone, without the orbital moments that spin–orbit coupling brings. The real moments on americium, and their order, may be quite different, or they may vanish.", "r²SCAN puts the filled 5f levels of americium too high and the empty ones too low, which can close a gap, and then makes its magnetic order unreliable. Such salts are usually insulators, so the real crystal may well have a gap."]}, "run_times": {"this_property": ["r²SCAN single point with band energies, 3 runs (9 atoms, 960 k-points, spin-polarised): from 23 s (bands at 112 k-points) to 56 s (bands at 320 k-points) on 16 vCPUs, summing to 2.1 min.", "BoltzTraP2, band interpolation and Boltzmann transport, 2 runs (9 atoms, 6 bands): 5 s (112 irreducible k-points) and 7 s (290 irreducible k-points) on 4 vCPUs (AMD EPYC).", "Together these used 34 vCPU-minutes."]}}